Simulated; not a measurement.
{"step": "HBr* + O* → OH* + Br*", "face": "W(110)", "about": "Part of a network of reactions for the thermal atomic layer deposition of W on itself. The slab was cut from the crystal at rev-vdW-DF2's lattice (a = 3.172 Å), and is 6.7 Å thick, with its lowest 50% of atoms held. In rev-vdW-DF2's tests of this slab with Cl, CO and an adatom, a finer k-mesh than the energies' moved an energy of adsorption by up to 0.04 eV (2.1%), a wider cell (where the site was the same) by 0.010 eV (0.5%), and more held layers by 0.02 eV (0.8%), where the percentages are of those energies' mean size.", "method": "Plane-wave PAW DFT in our DFT code. rev-vdW-DF2 made the structures and vibrations, from starts that learned potentials proposed, and r²SCAN+rVV10, optB88-vdW and RPBE are single points on those structures. optB88-vdW is close kin to rev-vdW-DF2, so their agreement shows little, and RPBE has no dispersion, so it binds large fragments too weakly. A star marks what is adsorbed. Each fragment is alone in its cell on a clean face, where a film that grows is crowded and rough. Energies are electronic, with no zero-point energy unless they say so. The slab is W64, with its lowest 32 atoms held, in a cell of 1.14 nm² by 22.5 Å, with a dipole correction. Its k-mesh is 3×3 for structures and 3×3 for energies, which are extrapolated from a Gaussian smearing of 0.2 eV. Each energy had a search for lower electronic states. rev-vdW-DF2's also tested for a magnet, and the other methods have spin only where it found one. Wavenumbers are with the slab held still, so by the reduced mass the stretch of a bond to one of its atoms is too low, by up to about half where that atom is much the lighter. Reactants and products are each at their lowest found, and apart, from runs that aren't among those timed here. Atoms count as bonded within 1.22 times the sum of their covalent radii plus 0.1 Å, and hollows of different stacking aren't told apart.", "search": "The learned potential PET-MAD began 18 scans and 40 guesses with the bonds half made, and refined the lowest, which it also tried at 24 other places. Another learned potential climbed from 32 copies of the lowest tops. DFT tried 3 of the lowest paths, and a lower one may exist. Moves between sites and conformers are taken to be faster than the step. One calculator jumped between all these structures, which is the likely cause of any warning on its trajectory's energy.", "known_errors": ["Against 15 barriers of small molecules on Ru, Rh, Ir and NiAl, derived from measurements (three are those of functionals that match molecular beams, one of them RPBE), the mean absolute error was 0.41 eV (46% of the mean size) in rev-vdW-DF2, 0.50 (55%) in r²SCAN+rVV10, 0.35 (39%) in optB88-vdW and 0.16 (18%) in RPBE. On average rev-vdW-DF2 put the 7 from the gas 0.56 eV (77%) too low, the 5 splittings on the surface 0.29 eV (31%) too low and the 3 recombinations 0.28 eV (22%) too high. In rev-vdW-DF2, 29 differences between them of over 0.2 eV (0.87 on average) were 58% off, and 86% had the right sign. So rev-vdW-DF2 missed our pass mark (0.2 eV and 25%, with differences under 50% off and 85% right in sign). RPBE met it. Trends between faces are barely tested. No measured case had a halogen, a precursor or a large ligand, or was on Mo or a silicide.", "A random 162 steps were searched again on PET-MAD alone, about three times as hard and from another seed. In rev-vdW-DF2 its top was over 0.1 eV lower (about 14% of a typical barrier) in 24, and that much higher in 11. Only 10 of the lower ones were converged saddles that lead to the products, and those were at most 0.5 eV lower.", "As a test of the program alone, VASP made r²SCAN+rVV10 single points on the same structures for 1099 steps of smaller fragments without spin. Its barriers differed from our DFT code's by a mean 0.004 eV (0.6% of their mean size), and by at most 0.03."], "outcome": "On the lowest proposed path DFT found no saddle, and its start relaxed straight to the products. The top is no stationary point: DFT relaxed it with its reacting coordinates held where PET-MAD's path was highest, and with springs on any other bond within the adsorbate that was about to part.", "top_above_the_reactants_eV": {"rev-vdW-DF2": -0.1, "r²SCAN+rVV10": -0.11, "optB88-vdW": -0.1, "RPBE": -0.01, "range": "0.10 eV, of values near zero (0.01 eV without RPBE)"}, "reaction_energy_eV": {"rev-vdW-DF2": -1.22, "r²SCAN+rVV10": -1.39, "optB88-vdW": -1.17, "RPBE": -1.05, "range": "0.34 eV, 28% of their mean size (0.22 eV without RPBE)", "signs": "agree"}, "rates": {"about": "By transition-state theory, at kT/h over the highest in free energy of the top and the two sides, with no tunnelling, diffusion or count of equivalent paths. Where two fragments meet, a constant is per site, and is to be multiplied by both coverages. The adsorbate's atoms vibrate harmonically on a rigid slab, with imaginary modes and those under 50 cm⁻¹ raised to that, which understates the entropy of what is loosely bound.", "°C": [200, 300, 400], "forward": {"rev-vdW-DF2_zero_point_change_to_the_top_eV": 0.0, "rev-vdW-DF2_prefactor_over_the_top_at_300_°C_per_s": "6.9e+11", "log10_rate_constant_per_s": {"rev-vdW-DF2": [13.0, 12.8, 12.6], "r²SCAN+rVV10": [13.0, 12.8, 12.7], "optB88-vdW": [13.0, 12.7, 12.6], "RPBE": [12.0, 11.9, 11.9], "range": [1.0, 0.9, 0.8], "range_without_RPBE": [0.0, 0.1, 0.1]}}, "backward": {"rev-vdW-DF2_zero_point_change_to_the_top_eV": -0.12, "rev-vdW-DF2_prefactor_over_the_top_at_300_°C_per_s": "5.9e+12", "log10_rate_constant_per_s": {"rev-vdW-DF2": [2.2, 4.0, 5.4], "r²SCAN+rVV10": [0.4, 2.6, 4.1], "optB88-vdW": [2.6, 4.4, 5.6], "RPBE": [3.0, 4.7, 5.9], "range": [2.6, 2.1, 1.8], "range_without_RPBE": [2.2, 1.8, 1.5]}}}, "in_rev-vdW-DF2": {"apart": {"HBr*": "Br to 1 W", "O*": "O to 3 W", "Br*": "Br to 3 W", "OH*": "O to 3 W"}, "along_the_path": {"top": {"eV_against_the_top_on_the_structures_mesh": 0.0, "parting_Br1–H2_Å": 1.48, "forming_H2–O3_Å": 1.69, "bonded": "Br to 1 W; O to 3 W"}, "after": {"eV_against_the_top_on_the_structures_mesh": -1.04, "parting_Br1–H2_Å": 4.68, "forming_H2–O3_Å": 0.97, "bonded": "Br to 3 W; O to 3 W"}}, "at_the_top": {"bonds_to_the_slab_Å": {"Br1–W(s)": [2.81], "O3–W(s)": [2.04, 2.13, 2.13]}, "own_bonds_Å": {"Br1–H2": 1.48}, "bader_charge_e": -1.12, "bader_charges_e": {"Br1": -0.23, "H2": 0.27, "O3": -1.16}, "work_function_eV": {"clean": 5.02, "with_it": 4.73}, "d_band_centre_of_the_bonded_atoms_when_clean_eV": 0.0, "largest_move_of_a_slab_atom_Å": 0.14, "wavenumbers_cm-1": "35i 38 88 296 308 371 473 555 1946", "structure_Å": "Br1 0.00 0.00 2.85; H2 -1.18 0.83 2.50; O3 -2.09 1.48 1.24; W(s) 0.38 -0.27 0.08; W(s) -2.46 -0.22 0.02; W(s) -3.43 2.42 0.02; W(s) -0.61 2.39 0.02"}}, "notes": ["Another path has a saddle in rev-vdW-DF2, at +0.11 eV from this top.", "In rev-vdW-DF2, r²SCAN+rVV10, optB88-vdW the top lies below the reactants or the products, so the barrier is only the rise to the higher of those."], "run_times": ["a search for a fragment's poses with the learned potential PET-MAD (66 atoms): 73 s on 16 vCPUs (AMD EPYC).", "a search for a step's saddles with the learned potential PET-MAD (67 atoms): 586 s on 16 vCPUs (Intel Xeon).", "rev-vdW-DF2 search for a saddle and its ends in our DFT code, with the learned potential PET-MAD choosing the steps (67 atoms): 1,736 s on 16 vCPUs (AMD EPYC).", "rev-vdW-DF2 relaxation of a slab in our DFT code (64 atoms): 78 s on 16 vCPUs (Intel Xeon).", "rev-vdW-DF2 single point on a slab in our DFT code, with a search for lower electronic states, 3 runs (64 to 67 atoms): 35 to 915 s each on 16 vCPUs (AMD EPYC, Intel Xeon).", "r²SCAN+rVV10 single point on a slab in our DFT code, with a search for lower electronic states, 2 runs (64 to 67 atoms): 108 to 196 s each on 16 vCPUs (AMD EPYC, Intel Xeon).", "optB88-vdW single point on a slab in our DFT code, with a search for lower electronic states, 2 runs (64 to 67 atoms): 47 to 75 s each on 16 vCPUs (AMD EPYC, Intel Xeon).", "RPBE single point on a slab in our DFT code, with a search for lower electronic states, 2 runs (64 to 67 atoms): 36 to 54 s each on 16 vCPUs (AMD EPYC).", "searches for saddles and their ends with a learned potential, and not DFT (67 atoms): 15 s on one shared H100.", "rev-vdW-DF2 force constants of an adsorbate by finite differences in our DFT code (67 atoms): 636 s on 16 vCPUs (Intel Xeon)."]}